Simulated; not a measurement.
{"formula": "CoCd4Po5", "space_group": "I-4", "property": "altermagnetism and spin splitting", "method": {"name": "r²SCAN+rVV10", "program": "dft", "known_error": "Its classing of a given order agreed with a second analysis for all 137 antiferromagnets in our tests, so it is as sure as the calculated order and structure."}, "notes": ["The values leave out spin–orbit coupling.", "The remaining notes are on the crystal's structure and ground state.", "Nearly all the compounds of Po from which the hull is built are copies of like elements' compounds, so a missing competing phase is likelier than usual.", "r²SCAN puts the magnetic metals Cr, Fe and Co too low in energy beside many of their compounds, so one that has been made can seem unstable, most of all where that element is among its competing phases.", "Without spin–orbit coupling, the gap in r²SCAN+rVV10 of a compound of Pb, Bi or Po can be far wider than the real one, as it is in PbTe and Bi₂Te₃.", "With spin–orbit coupling a gap in r²SCAN+rVV10 is usually too narrow, so it needn't be nearer the real one than the gap without.", "r²SCAN+rVV10 can choose the wrong magnetic order, or give one to a crystal that really has none."], "values": {"is_altermagnet": false, "largest_spin_moment_within_a_sphere_μB": 2.31}, "structure": {"cell": {"a": 10.409, "c": 6.594}, "sites": [["Co", "2a", 0, 0, 0], ["Cd", "8g", 0.1003, 0.2944, 0.5005], ["Po", "2c", 0, 0.5, 0.25], ["Po", "8g", 0.0929, 0.8111, 0.7702]], "relaxed_in": "r²SCAN+rVV10", "starting_structure": "a calculated one, made by putting other elements into a structure from the Materials Project or the Crystallography Open Database, with its cell estimated from like compounds, by learned potentials and a fit to DFT's volumes"}, "ground_state": {"method": "r²SCAN+rVV10", "program": "dft", "energy_above_hull_meV_per_atom": 81, "magnetic_order": "antiferromagnetic"}, "notes_on_the_results": {"notes": ["In the calculated order, spins are parallel out to 6.59 Å, and opposed in all of the Co–Co pairs at 8.06 Å and in none at 10.41 Å. The real crystal's pattern can be another.", "It isn't an altermagnet, since a translation takes one spin's atoms to the other's, which makes the two spins' bands the same at every k-point. None of the orders that were searched is one."]}}